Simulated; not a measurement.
{"formula": "Co2Ni3Rh2", "space_group": "C2/m", "property": "plasma frequency and Fermi velocity", "method": {"name": "r²SCAN", "program": "The DFT code and BoltzTraP2 26.3.1", "known_error": "In our tests on 28 metals, its plasma frequencies missed the measured ones by 13% in the median and were mostly too high, most of all in the magnets Fe and FeSn, at 1.7 and 2.6 times the measured."}, "notes": ["BoltzTraP2 interpolated the bands from 14929 irreducible k-points. The sums over the Fermi surface are at 300 K, without spin–orbit coupling. The plasma frequency is Drude's, unscreened. All electrons are taken to have one mean free path λ, which isn't calculated. Correlations that make electrons heavier are left out.", "These are the figures of the magnetic order that is given, and can change much with that order.", "The remaining notes are on the crystal's structure and ground state.", "r²SCAN puts the magnetic metals Cr, Fe and Co too low in energy beside many of their compounds, so one that has been made can seem unstable, most of all where that element is among its competing phases.", "r²SCAN can give a metal moments that are too large, or that the real one lacks, and can choose the wrong order."], "caution": "The crystal's structure or ground state is in some doubt; see the notes after the results.", "structure": {"cell": {"a": 8.1, "b": 3.63, "c": 5.651, "beta": 97.83}, "sites": [["Co", "4i", 0.4289, 0, 0.2802], ["Ni", "2a", 0, 0, 0], ["Ni", "4i", 0.2873, 0, 0.8703], ["Rh", "4i", 0.1412, 0, 0.4192]], "relaxed_in": "r²SCAN", "starting_structure": "a calculated one from the Alexandria database"}, "values": {"plasma_frequency_eV": 4.42, "rms_fermi_velocity_1e5_m_per_s": 2.96, "resistivity_times_mean_free_path_1e-16_ohm_m2": 9.54, "lowest_plasma_frequency_eV": 4.34, "highest_plasma_frequency_eV": 4.5, "resistivity_times_mean_free_path_along_best_axis_1e-16_ohm_m2": 9.12, "resistivity_times_mean_free_path_along_worst_axis_1e-16_ohm_m2": 10.4, "spin_polarisation_of_current_percent": 24}, "ground_state": {"method": "r²SCAN", "program": "dft", "energy_above_hull_meV_per_atom": 45, "magnetic_order": "ferromagnetic"}, "notes_on_the_results": {"notes": ["The plasma frequency is 4.50 eV at 4° from the normal to the ab plane, 4.42 along b and 4.34 at 4° from a, with a root mean square of 4.42.", "The resistivity times λ is 9.12 × 10⁻¹⁶ Ω m² at 13° from [101], 9.25 along b and 10.4 at 8° from [10−1], with a harmonic mean of 9.54.", "The mean plasma frequency is 3.48 eV for the majority spin and 2.72 eV for the minority spin, which add in squares. In these sums the two spins have 0.18 and 0.83 states per eV and atom, with root-mean-square velocities of 5.58 and 2.01 × 10⁵ m/s. With one relaxation time, the current's spin polarisation is 24%, in favour of the majority spin.", "The remaining notes are on the crystal's structure and ground state.", "The ground state leaves out spin–orbit coupling, which is strong on Rh, and can change or remove the moments, and with them the order and any gap."]}, "run_times": {"this_property": ["r²SCAN single point with band energies, 51 runs (7 atoms, 1,296 k-points, spin-polarised): from 17 s (bands at 455 k-points) to 57 s (bands at 501 k-points) on 16 vCPUs (AMD EPYC), summing to 25 min.", "BoltzTraP2, band interpolation and Boltzmann transport, 3 runs (7 atoms): from 19 s (16 bands, 262 irreducible k-points) to 35 s (16 bands, 1,822 irreducible k-points) on 4 vCPUs (AMD EPYC), summing to 73 s.", "BoltzTraP2, band interpolation and Boltzmann transport, 2 runs (7 atoms, 17 bands): 1.8 min (5,514 irreducible k-points) and 11 min (14,929 irreducible k-points) on 32 vCPUs (AMD EPYC).", "Together these used 13 vCPU-hours."]}}